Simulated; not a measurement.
{"formula": "TiV5", "space_group": "P-1", "property": "magnetic moments under pressure", "method": {"name": "r²SCAN, from cells of slightly less and more volume with the shape and atoms relaxed, at 0 K", "program": "dft", "known_error": "In our tests of r²SCAN on three strongly magnetic metals, the net moment's fall with pressure was within 12% of the measured one in two of them, but three times too small in YFe₂, and in 29 crystals whose d ln m/d ln V was 1 or more, another meta-GGA found no magnetic order in half, and typically differed by a factor of two in the rest."}, "caution": "The crystal's structure or ground state is in some doubt; see the notes after the results.", "values": {"log_moment_slope_with_log_volume": 8.82, "hydrostatic_bulk_modulus_GPa": 142}, "structure": {"cell": {"a": 4.079, "b": 4.774, "c": 5.087, "alpha": 67.21, "beta": 69.14, "gamma": 72.86}, "sites": [["Ti", "1a", 0, 0, 0], ["V", "1g", 0, 0.5, 0.5], ["V", "2i", 0.3393, 0.3549, 0.9998], ["V", "2i", 0.3391, 0.8348, 0.4917]], "relaxed_in": "r²SCAN", "starting_structure": "a calculated one from the Alexandria database"}, "ground_state": {"method": "r²SCAN", "program": "dft", "energy_above_hull_meV_per_atom": 38, "magnetic_order": "antiferromagnetic"}, "notes_on_the_results": {"notes": ["With 2% less and more volume (steps of 0.02 in ln V), and the shape and atoms relaxed, in the same magnetic order, the pressure changes by +2.99 and −2.70 GPa, which is a bulk modulus of 142 GPa. Each 1% of volume changes a by 0.36%, b by 0.37% and c by 0.34%, and the angles too.", "The integral of the spin density's size, which is 0.48 μB per atom, changes by −17.70% when squeezed and by +17.57% when stretched, so d ln m/d ln V is 8.82.", "The remaining notes are on the crystal's structure and ground state.", "DFT often gives a metal weak moments that the real one lacks, so this one's may not be real."]}, "run_times": {"this_property": ["r²SCAN relaxation in a fixed cell, 11 runs (12 atoms, 594 k-points, spin-polarised): from 64 s (2 steps) to 3.5 min (4 steps) on 16 vCPUs (AMD EPYC), summing to 19 min."]}}